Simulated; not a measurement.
{"material": "amorphous Nb₃₇Al₃₅La₂₈ oxide", "nominal_atomic_percent": {"Al": 12.2, "La": 9.76, "Nb": 12.89, "O": 65.16}, "how_its_cells_were_made": "The learned potential PET-MAD-S 1.6 cooled 6 melts of about 100 atoms (starting temperature 3600 to 4300 K) at 79 to 94 K/ps, with its pressure corrected to DFT's, to 45% of their starting temperature, and then to 300 K in a few ps. VASP, in r²SCAN+rVV10 without spin, then relaxed each glass's atoms and volume at 0 K. Springs kept the hot anions from pairing. So fast a quench leaves more disorder than a real glass has, and the composition may really crystallise or unmix.", "cell": "Number 4 of 6. One cell's values scatter about the glass's.", "atoms_in_the_cell": {"Al": 12, "La": 9, "Nb": 13, "O": 64}, "structure": {"method": "A learned potential's quench, last relaxed in r²SCAN+rVV10 by our DFT code.", "cubic_cell_side_angstrom": 11.082, "positions_angstrom": {"Al": [[4.79, 10.69, 5.16], [1.12, 5.12, 2.31], [6.18, 4.6, 3.83], [0.53, 0.18, 1.56], [0.91, 6.49, 6.2], [8.17, 4.68, 9.73], [10.99, 2.57, 3.47], [7.0, 0.41, 10.62], [8.78, 0.39, 2.13], [0.6, 1.97, 6.33], [7.02, 9.51, 3.6], [5.97, 8.89, 0.74]], "La": [[4.88, 1.66, 2.26], [10.48, 8.16, 2.94], [9.56, 9.76, 10.34], [4.11, 6.08, 1.7], [0.73, 6.37, 10.38], [1.46, 9.43, 7.67], [5.79, 4.43, 7.15], [6.12, 8.04, 8.74], [7.93, 2.01, 4.84]], "Nb": [[1.5, 2.98, 0.31], [1.98, 10.91, 4.34], [9.19, 5.51, 4.81], [9.24, 6.59, 7.78], [2.27, 4.16, 8.04], [2.75, 9.2, 10.94], [9.1, 1.73, 8.16], [5.01, 3.07, 10.31], [8.78, 9.31, 6.25], [6.13, 0.75, 7.55], [2.89, 4.0, 4.8], [4.06, 7.94, 5.49], [7.68, 6.6, 1.4]], "O": [[9.83, 3.92, 4.13], [10.52, 9.54, 6.29], [5.73, 10.03, 7.61], [1.58, 4.88, 6.27], [1.09, 3.9, 9.86], [5.59, 1.04, 5.68], [8.61, 9.26, 4.31], [6.05, 7.2, 0.17], [1.24, 2.58, 7.79], [3.29, 2.82, 3.47], [2.23, 4.8, 0.95], [5.08, 7.0, 6.78], [2.29, 7.59, 6.16], [9.56, 5.07, 6.71], [8.43, 0.58, 0.45], [3.42, 9.84, 5.88], [6.82, 9.73, 10.55], [6.38, 2.94, 3.35], [0.31, 6.51, 1.71], [1.33, 0.36, 6.04], [9.64, 5.82, 9.49], [8.43, 7.28, 6.05], [7.56, 0.69, 8.99], [7.33, 2.44, 7.14], [11.05, 7.23, 7.55], [0.75, 8.86, 9.98], [3.58, 3.53, 6.62], [8.71, 6.43, 3.14], [5.77, 9.29, 4.82], [4.39, 9.57, 0.81], [4.96, 1.68, 8.57], [10.13, 10.32, 1.78], [7.37, 5.9, 8.46], [2.17, 5.37, 3.66], [3.15, 2.2, 0.14], [3.27, 9.52, 9.18], [6.57, 3.77, 9.59], [10.85, 6.57, 4.83], [2.05, 5.93, 8.54], [4.96, 3.94, 0.84], [3.81, 0.06, 3.74], [1.32, 9.32, 3.97], [10.21, 0.36, 8.76], [1.74, 10.12, 1.15], [2.84, 7.38, 0.12], [8.04, 11.03, 6.52], [9.14, 3.2, 9.24], [1.06, 2.78, 4.85], [7.36, 4.72, 5.15], [0.46, 3.49, 2.08], [5.71, 1.41, 0.06], [9.93, 1.98, 6.43], [6.26, 5.77, 2.56], [3.95, 4.13, 9.09], [9.57, 1.54, 3.17], [8.53, 8.54, 8.23], [8.03, 5.14, 0.38], [4.02, 7.39, 3.81], [0.41, 1.44, 0.38], [7.22, 0.11, 3.01], [4.68, 4.8, 4.74], [6.8, 8.53, 2.21], [8.99, 7.81, 0.75], [1.01, 0.92, 3.09]]}}, "density": {"method": "The volume that VASP's r²SCAN+rVV10 gave after the learned potential's quench.", "known_error": "It was 4% from the measured density (root mean square) in 45 oxide glasses and dense films.", "g_per_cm3": 4.64}, "thermal_conductivity": {"method": "Calculated by the harmonic theory of Allen and Feldman, in r²SCAN+rVV10 without spin, by our plane-wave PAW DFT code. That relaxed the cell's atoms again at its volume, to 0.003 eV/Å, and found its force constants by perturbation theory, at 500 eV and Γ. They were interpolated to 4×4×4 wavevectors, with the long-ranged forces of the Born charges. A mode's diffusivity sums its couplings to the others by the heat flux, and we gave that sum's delta function a Gaussian's standard deviation of 1.1 meV, which is four spacings of the lower half of the modes. The modes have Bose–Einstein statistics, and the structure is frozen at every temperature. Anharmonicity, the long free paths of sound waves, any electrons' heat and a film's interfaces are left out.", "known_error": "It usually reads low, and it failed its check on films. For about 55 bulk oxide glasses at room temperature, it gave a median 0.8 of the measured value, and 0.65 to 1.1 for eight in ten. About a quarter of those were measured as diffusivities, which we multiplied by our own heat capacities. For 19 oxide and nitride films the median was 0.8 too, but that range was 0.5 to 1.6, and it predicted the changes between one laboratory's films no better than assuming none. In–Zn and In–Ga–Zn oxides read 0.45 to 0.75, and no oxide of Hf or Zr could be checked. Other temperatures are nearly unchecked, and the cold values can be much lower still, as Si₃N₄'s was at 100 K.", "cautions": ["Some of these results are doubtful; see the notes after them."], "at_300_k_w_per_m_k": 0.763, "along_x_y_and_z_at_300_k_w_per_m_k": [0.755, 0.737, 0.796], "by_temperature_w_per_m_k": {"100 K": 0.394, "150 K": 0.536, "200 K": 0.637, "250 K": 0.71, "300 K": 0.763, "400 K": 0.832, "500 K": 0.872, "600 K": 0.897}, "notes_on_the_results": {"cautions": ["In this cell, some interpolated modes away from Γ are imaginary, and are left out."]}}, "dielectric_response": {"method": "Perturbation theory in r²SCAN+rVV10 by our DFT code, on a shifted 2×2×2 mesh, with the ions' part from the harmonic modes at Γ. One soft mode can dominate that part in a cell.", "known_error": "These weren't themselves checked against measurements. In 356 oxide cells both constants were a median 2% above those of a method in VASP, whose static constant erred by about 25% against measured oxides. That one was 1.6 to 1.8 times too high for five of nine films with much La or Zr, and only 0.4 to 0.6 of the four highest measured constants, those of Nb₂O₅, SrTa₂O₆, LaLuO₃ and a bismuth borate.", "electronic_dielectric_constant": 3.79, "static_dielectric_constant": 16.4, "mean_born_charges_e": {"Al": 2.97, "La": 4.32, "Nb": 5.21, "O": -2.22}}, "run_times": ["r²SCAN+rVV10 relaxation, perturbation theory with a field and Allen–Feldman sums in our DFT code (98 atoms): 489 s on 16 vCPUs (AMD EPYC)."]}